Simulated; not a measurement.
{"formula": "BaLuFe4O7", "space_group": "P2_1", "property": "orbital make-up of the electronic states", "method": {"name": "r²SCAN+U (U = 2.5 eV on Fe), with Löwdin's projections of the states", "program": "our DFT code", "known_error": "In our tests on eleven compounds of Cr to Ni, VASP's U, which acts on other orbitals than our DFT code's, gave the d states 1 to 9 points more of the valence edge, in one made the lowest empty state another band's, and moved the d states' centre up by up to 0.4 eV and the anion's p down by up to 0.6 in the five where those were compared, while another choice of orbitals often changes a share by 10 to 60% of itself."}, "notes": ["Our DFT code projects the states on free atoms' orbitals, made orthogonal by Löwdin's method, and our own script averages over energy, so counts and shares are approximate.", "A shell's centre is the mean energy of the middle 80% of its filled states, over all its element's atoms, and its marks are the means around their 10% and 90% points. Its count includes its share of the bonds, so a formally empty shell has one too.", "What a shell has below the lowest energy that is counted, as in the 2s bands of N, O and F, is left out, so its count can be short.", "Energies are from the valence-band top, and states are counted down to −12 eV, or −17 for Ba 5p. A shell may have gaps between its marks, so its centre is a mean and needn't be a level. Weight in a distant band can pull a mark far out, and the centre too.", "The U lowers the filled states of the shell that it acts on and raises the empty ones, so these figures depend on its size.", "The shares of the highest filled and the lowest empty state are means over any states that are degenerate with them. Those within 0.3 eV can differ, since a flatter band nearby can outweigh that state.", "The rest of the states lies in shells that aren't named, such as most elements' outer s, or in no orbital, as between the atoms. Most metals' empty p shells aren't projected on, so their neighbours' counts and shares take in part of that weight.", "The empty d shell of Ba is projected on for the shares, and not for the counts.", "The d shells of Ba and Lu are wide enough to take in part of the neighbours' states, so their weight in the filled states can be too high.", "r²SCAN puts Lu's filled 4f levels too high, so their centre is too shallow.", "These states are calculated without spin–orbit coupling, which would split Ba 5p and Lu 4f.", "The remaining notes are on the crystal's structure and ground state.", "In our tests on oxides, the gap in r²SCAN with a U missed measured ones by 0.5 eV on average, and was about as often too wide as too narrow.", "r²SCAN+U can choose the wrong magnetic order, or give one to a crystal that really has none.", "With a U, an order of the d orbitals can distort a crystal far more than it really does."], "caution": "The crystal's structure or ground state is in some doubt; see the notes after the results.", "values": {"filled_shells": {"Ba 5p": {"electrons_per_atom": 5.9, "centre_eV": -12.61, "lower_mark_eV": -12.7, "upper_mark_eV": -12.0}, "Lu 5d": {"electrons_per_atom": 1.2, "centre_eV": -4.39, "lower_mark_eV": -6.1, "upper_mark_eV": -2.2}, "Lu 4f": {"electrons_per_atom": 14.0, "centre_eV": -3.22, "lower_mark_eV": -3.7, "upper_mark_eV": -2.7}, "Fe 3d": {"electrons_per_atom": 6.1, "centre_eV": -4.26, "lower_mark_eV": -7.3, "upper_mark_eV": -0.8}, "O 2p": {"electrons_per_atom": 5.2, "centre_eV": -3.96, "lower_mark_eV": -6.1, "upper_mark_eV": -1.8}}, "shares_within_0.3_eV_of_the_valence_band_top_percent": {"Fe 3d": 82, "O 2p": 14, "Lu 5d": 1, "the rest": 2}, "shares_within_0.3_eV_of_the_conduction_band_bottom_percent": {"Fe 3d": 82, "O 2p": 11, "Lu 5d": 1, "Ba 5d": 1, "the rest": 4}, "shares_of_the_highest_filled_state_percent": {"Fe 3d": 83, "O 2p": 14, "Ba 5d": 1, "the rest": 2}, "shares_of_the_lowest_empty_state_percent": {"Fe 3d": 81, "O 2p": 11, "Lu 5d": 1, "the rest": 6}, "other_spins_edge_below_the_valence_band_top_eV": 0.09, "other_spins_edge_above_the_conduction_band_bottom_eV": 0.12, "top_and_bottom_have_opposite_spins": true}, "structure": {"cell": {"a": 6.248, "b": 9.087, "c": 6.257, "beta": 90.95}, "sites": [["Ba", "2a", 0.2313, 0, 0.2643], ["Lu", "2a", 0.2455, 0.7475, 0.7504], ["Fe", "2a", 0.0081, 0.1267, 0.7673], ["Fe", "2a", 0.2478, 0.3734, 0.4973], ["Fe", "2a", 0.2835, 0.3696, 0.9739], ["Fe", "2a", 0.4957, 0.1285, 0.7349], ["O", "2a", 0.0294, 0.7577, 0.4629], ["O", "2a", 0.0419, 0.2241, 0.0353], ["O", "2a", 0.2203, 0.5062, 0.742], ["O", "2a", 0.2377, 0.5046, 0.234], ["O", "2a", 0.2432, 0.9975, 0.7221], ["O", "2a", 0.438, 0.7784, 0.0482], ["O", "2a", 0.4641, 0.2243, 0.4385]], "relaxed_in": "r²SCAN+U (U = 2.5 eV on Fe)", "starting_structure": "a calculated one from the Materials Project"}, "ground_state": {"method": "r²SCAN+U", "program": "our DFT code", "energy_above_hull_meV_per_atom": 33, "magnetic_order": "ferrimagnetic", "kind_of_order_is_decided_in_this_method": false}, "notes_on_the_results": {"notes": ["The highest energy at which Ba 5p holds most of the states is −12.39 eV, and the next band begins 4.60 eV above that.", "The remaining notes are on the crystal's structure and ground state.", "The crystal's relaxation began in space group I-4 with 13 atoms in the primitive cell, and didn't keep that symmetry.", "The lowest calculated mixture of competing phases rests on the fitted energy of Fe, with which that metal's compounds are usually off by 0.1 eV for each of its atoms, and seldom by over 0.3. Alloys and other metal-rich compounds of Fe are left out in r²SCAN+U, and one of them might lower the mixture.", "The magnetic order is undecided, since the runs disagree on how the lowest states rank.", "Against the structure on which the magnetic orders were first compared, the lowest one's relaxation strains the crystal by up to 2.7% and shifts atoms by up to 0.19 Å.", "The electrons with a U may settle in several states, and this is the lowest that a search found in this cell."]}, "run_times": {"this_property": ["Our DFT code, r²SCAN+U single point with density of states, 2 runs (26 atoms, 48 k-points, 486-point k-mesh for the density of states, spin-polarised): 7.0 to 7.6 min each on 16 vCPUs (AMD EPYC).", "Of these, the runs added for the analysis of the shells (methods run: r²SCAN+U) used 1.9 vCPU-hours.", "Of these, the runs added for the analysis of the band edges (methods run: r²SCAN+U) used 2.0 vCPU-hours.", "A calculation may also rest on runs that weren't added for it."]}}